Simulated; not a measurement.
{"formula": "Na3FeF6", "space_group": "P2_1/c", "property": "a calculation that gave no result", "of": {"calculation": "magnetocrystalline anisotropy", "settings": {"functional": "r2SCAN", "self-consistent": false}}, "method": {"name": "magnetocrystalline anisotropy, for the crystal as relaxed in r²SCAN+U (U = 2.5 eV on Fe)", "program": "dft"}, "notes": ["The remaining notes are on the crystal's structure and ground state.", "In our tests on five chlorides and bromides, the gap in r²SCAN with a U was up to 1.5 eV too narrow. We have tested no fluoride, whose gap may be several eV too narrow.", "r²SCAN+U can choose the wrong magnetic order, or give one to a crystal that really has none."], "caution": "The crystal's structure or ground state is in some doubt; see the notes after the results.", "structure": {"cell": {"a": 5.453, "b": 5.727, "c": 9.543, "beta": 124.14}, "sites": [["Na", "2a", 0, 0, 0], ["Na", "4e", 0.2237, 0.0622, 0.7437], ["Fe", "2d", 0.5, 0, 0.5], ["F", "4e", 0.1565, 0.1786, 0.4459], ["F", "4e", 0.2562, 0.7193, 0.4252], ["F", "4e", 0.3945, 0.0589, 0.2717]], "relaxed_in": "r²SCAN+U (U = 2.5 eV on Fe)", "starting_structure": "a measured one from the Crystallography Open Database"}, "ground_state": {"method": "r²SCAN+U", "program": "dft", "energy_above_hull_meV_per_atom": 0, "magnetic_order": "antiferromagnetic", "kind_of_order_is_decided_in_this_method": false}, "notes_on_the_results": {"notes": ["The anisotropy is not settled, since second variation comes out unstable, and self-consistent runs alone aren't made for an order of so low a symmetry. The finest k-mesh has 40 points, with a smearing of 0.05 eV. An unstable response may be the method's fault, or the calculated collinear order may be no minimum.", "The remaining notes are on the crystal's structure and ground state.", "The crystal's relaxation began in space group P2_1 with 20 atoms in the primitive cell, and ended within 0.03 Å of the higher symmetry of space group P2_1/c.", "The magnetic order is undecided, since the lowest states are too close to rank with confidence."]}, "run_times": {"this_calculation": ["r²SCAN single point with force-theorem magnetic anisotropy, stopped by an error, 3 runs (20 atoms, 40 k-points, spin-polarised): 48 to 83 s each on 16 vCPUs (AMD EPYC), summing to 3.0 min.", "r²SCAN single point (20 atoms, 40 k-points, spin-polarised): 24 s on 16 vCPUs (AMD EPYC).", "pymatgen, Ewald sums of magnetic dipoles: 1 s on 4 vCPUs (AMD EPYC).", "Together these used 55 vCPU-minutes."]}}